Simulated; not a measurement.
{"material": "amorphous Nb₀.₆Hf₀.₄O₁.₆₇N₀.₄₂ on InGaAs₂", "family": "amorphous insulators on silicon, germanium and other cubic channels", "design": {"channel": "InGaAs2", "host": "Nb", "guest": "Hf", "share": 0.4, "nitrogen": 0.2}, "what": "one cell of amorphous Nb₀.₆Hf₀.₄O₁.₆₇N₀.₄₂", "formula": "Hf13Nb20N14O55", "method": "Quenched from the melt with the learned potential PET-MAD, which also gave the vibrations, and relaxed with its cell in r²SCAN (our DFT code). The gap with vibrations is from one snapshot, so its difference from the gap at rest is noisy. A gap is at Γ. It passes over one filled level for every 20 anions, and up to as many empty ones that are spread over fewer than ten atoms. The optical permittivity is from r²SCAN in VASP.", "check_against_measurements": {"summary": "This method failed its check, against internal photoemission from one group on 12 channels and photoemission from seven groups on silicon. Between channels, a change in the insulator's conduction edge over the channel's valence edge was 0.68 eV off (root mean square), where 0.5 was allowed and predicting no change gives 0.70. A change of insulator was 0.69 eV off for electrons, against 0.64, and 0.87 for holes, against 0.92. Without silica, both were about twice as far off as predicting no change. Against internal photoemission, the conduction edges of insulators other than silica lay 0.5 eV too low on silicon, on average, and 0.5 eV too high on germanium. Barriers for holes were 0.7 eV too high on average, and Al₂O₃'s and HfO₂'s on silicon 0.9 to 2.3 eV too high. Nine of the alloy channels weren't compared, SiGe among them. The channel's gap, which the barrier for electrons subtracts, is unchecked, as are the density, the permittivity and the bonds.", "properties": {}}, "caveats": ["By our own rule, a cell is partly crystallised if its cations' strongest Bragg peak is over half a perfect crystal's. Glassy ones have 0.15 to 0.4 of it, and some lie between.", "The hybrid's gaps of these glasses can miss those of real films by about 2 eV either way. Silica's is 9.9 eV against a measured 8.9 (Afanas'ev and Stesmans, 2000)."], "quench_ps": 14.1, "partly_crystallised": false, "gap_ev": {"r2scan": 2.823, "hse06": 3.668, "dielectric_dependent_pbe0": 3.978, "dielectric_dependent_pbe0_with_vibrations": 3.842}, "cations": {"Hf": {"anions_around": 6.385, "median_bond_angstrom": 2.121}, "Nb": {"anions_around": 5.35, "median_bond_angstrom": 1.95}}, "largest_force_left_ev_angstrom": 0.045, "structure_from_learned_potential": {"lattice_angstrom": [[11.333, 0.0, 0.0], [0.0, 11.333, 0.0], [0.0, 0.0, 11.333]], "sites_fractional": [["O", 0.5882, 0.3286, 0.6909], ["Hf", 0.3685, 0.131, 0.3301], ["Nb", 0.1677, 0.2361, 0.508], ["O", 0.2708, 0.0936, 0.1796], ["Hf", 0.2261, 0.6962, 0.3073], ["O", 0.4239, 0.8775, 0.0922], ["O", 0.5589, 0.9744, 0.927], ["Hf", 0.7385, 0.8199, 0.455], ["O", 0.3885, 0.4903, 0.6785], ["O", 0.4049, 0.7198, 0.2855], ["Nb", 0.1612, 0.9715, 0.8437], ["O", 0.3926, 0.3196, 0.8222], ["O", 0.7315, 0.1583, 0.197], ["O", 0.8689, 0.9578, 0.5396], ["O", 0.131, 0.4208, 0.4795], ["Nb", 0.5437, 0.032, 0.536], ["O", 0.61, 0.8822, 0.5716], ["N", 0.1422, 0.4281, 0.7888], ["Nb", 0.614, 0.7145, 0.701], ["N", 0.4875, 0.7884, 0.7906], ["O", 0.7008, 0.7975, 0.878], ["Nb", 0.8346, 0.0066, 0.2105], ["O", 0.5991, 0.5759, 0.7813], ["O", 0.4861, 0.4272, 0.4766], ["N", 0.365, 0.9373, 0.6175], ["O", 0.1715, 0.133, 0.7688], ["O", 0.5199, 0.187, 0.0162], ["O", 0.0785, 0.2755, 0.9472], ["O", 0.8768, 0.3896, 0.795], ["O", 0.6476, 0.3948, 0.9103], ["Nb", 0.8606, 0.7341, 0.8936], ["Nb", 0.2408, 0.5005, 0.6021], ["Nb", 0.9323, 0.8595, 0.6781], ["N", 0.0695, 0.5843, 0.3028], ["O", 0.5354, 0.6076, 0.013], ["O", 0.4491, 0.1865, 0.5023], ["O", 0.2453, 0.2804, 0.3558], ["Nb", 0.2171, 0.9349, 0.5454], ["O", 0.9785, 0.9202, 0.2232], ["Nb", 0.1587, 0.4313, 0.2962], ["O", 0.0788, 0.3325, 0.1912], ["O", 0.5053, 0.06, 0.1992], ["N", 0.3246, 0.9809, 0.8832], ["O", 0.9331, 0.7644, 0.033], ["O", 0.8068, 0.5839, 0.911], ["Nb", 0.7344, 0.2964, 0.783], ["Hf", 0.8649, 0.2881, 0.2042], ["O", 0.8828, 0.3851, 0.0451], ["O", 0.1952, 0.8157, 0.4328], ["Nb", 0.734, 0.9979, 0.9043], ["Hf", 0.5387, 0.7918, 0.9844], ["O", 0.1928, 0.7791, 0.1631], ["Nb", 0.2318, 0.2766, 0.8264], ["Nb", 0.8997, 0.5762, 0.3058], ["N", 0.2703, 0.305, 0.6252], ["Nb", 0.58, 0.2298, 0.1593], ["O", 0.8499, 0.6856, 0.4173], ["O", 0.2767, 0.1978, 0.9806], ["Nb", 0.8559, 0.1322, 0.5183], ["O", 0.9721, 0.7121, 0.7697], ["N", 0.7247, 0.9303, 0.3105], ["N", 0.2804, 0.5162, 0.221], ["N", 0.7921, 0.9761, 0.0515], ["N", 0.8757, 0.9269, 0.81], ["Nb", 0.443, 0.9483, 0.7671], ["Hf", 0.7362, 0.4869, 0.0414], ["O", 0.05, 0.5625, 0.9597], ["O", 0.8124, 0.5922, 0.1689], ["Hf", 0.0688, 0.8616, 0.0827], ["O", 0.0166, 0.186, 0.5582], ["Nb", 0.4541, 0.3289, 0.5974], ["Hf", 0.4836, 0.6055, 0.4116], ["O", 0.779, 0.7563, 0.6414], ["Hf", 0.1278, 0.1714, 0.0906], ["Hf", 0.1756, 0.6313, 0.8557], ["Hf", 0.5401, 0.8687, 0.2501], ["O", 0.6038, 0.7412, 0.3721], ["O", 0.5381, 0.5211, 0.26], ["N", 0.225, 0.082, 0.4596], ["O", 0.1518, 0.8026, 0.9071], ["Hf", 0.4763, 0.4742, 0.8671], ["O", 0.4684, 0.2687, 0.2707], ["N", 0.0983, 0.9175, 0.673], ["Nb", 0.0051, 0.4157, 0.8959], ["N", 0.0972, 0.0174, 0.9914], ["N", 0.7528, 0.1617, 0.8671], ["O", 0.6808, 0.1021, 0.4887], ["O", 0.4557, 0.9792, 0.3946], ["Hf", 0.3996, 0.0569, 0.0413], ["O", 0.881, 0.4154, 0.3328], ["O", 0.9579, 0.1479, 0.1488], ["O", 0.7985, 0.2376, 0.6302], ["O", 0.6901, 0.3644, 0.1651], ["O", 0.1849, 0.634, 0.6777], ["O", 0.544, 0.0719, 0.7025], ["O", 0.5469, 0.6507, 0.5681], ["Nb", 0.4328, 0.5319, 0.1395], ["O", 0.3043, 0.5866, 0.4646], ["O", 0.6342, 0.7951, 0.1256], ["O", 0.3284, 0.5724, 0.9122], ["O", 0.8775, 0.1696, 0.3626], ["O", 0.4508, 0.4015, 0.0523]]}, "structure_after_r2scan": {"lattice_angstrom": [[11.253, -0.05, 0.131], [-0.05, 11.322, -0.011], [0.131, -0.011, 11.26]], "sites_fractional": [["O", 0.5824, 0.3372, 0.7059], ["Hf", 0.3628, 0.13, 0.3317], ["Nb", 0.1696, 0.2355, 0.5258], ["O", 0.2577, 0.094, 0.1876], ["Hf", 0.2182, 0.6945, 0.3144], ["O", 0.4213, 0.8724, 0.0843], ["O", 0.5678, 0.9536, 0.9104], ["Hf", 0.7312, 0.8224, 0.4475], ["O", 0.4, 0.4922, 0.6801], ["O", 0.3929, 0.7372, 0.2987], ["Nb", 0.1652, 0.9763, 0.8401], ["O", 0.3896, 0.3307, 0.8417], ["O", 0.7185, 0.1645, 0.1987], ["O", 0.8693, 0.9641, 0.536], ["O", 0.13, 0.4164, 0.499], ["Nb", 0.5405, 0.0342, 0.5341], ["O", 0.6039, 0.8835, 0.5722], ["N", 0.158, 0.4462, 0.797], ["Nb", 0.6166, 0.7077, 0.6911], ["N", 0.4849, 0.7684, 0.7889], ["O", 0.7056, 0.7732, 0.8756], ["Nb", 0.8292, 0.0137, 0.2065], ["O", 0.6296, 0.5628, 0.7599], ["O", 0.4955, 0.43, 0.4682], ["N", 0.3585, 0.9232, 0.6206], ["O", 0.1716, 0.1405, 0.7717], ["O", 0.5192, 0.1686, 0.0083], ["O", 0.0854, 0.2978, 0.9581], ["O", 0.8971, 0.3802, 0.7911], ["O", 0.6635, 0.389, 0.9122], ["Nb", 0.8665, 0.7239, 0.8858], ["Nb", 0.2421, 0.5022, 0.62], ["Nb", 0.9305, 0.8612, 0.6705], ["N", 0.0666, 0.5734, 0.3153], ["O", 0.567, 0.5886, 0.9961], ["O", 0.4498, 0.1893, 0.5046], ["O", 0.2471, 0.2793, 0.3712], ["Nb", 0.2125, 0.9302, 0.5441], ["O", 0.9742, 0.9292, 0.2149], ["Nb", 0.1587, 0.4253, 0.3126], ["O", 0.0743, 0.3245, 0.2127], ["O", 0.491, 0.0585, 0.1974], ["N", 0.3302, 0.9813, 0.878], ["O", 0.9247, 0.7744, 0.0252], ["O", 0.8336, 0.5641, 0.9168], ["Nb", 0.7464, 0.2984, 0.7744], ["Hf", 0.8556, 0.2917, 0.2055], ["O", 0.8919, 0.3928, 0.0528], ["O", 0.1704, 0.8124, 0.4348], ["Nb", 0.7358, 0.9973, 0.8977], ["Hf", 0.5402, 0.7804, 0.9789], ["O", 0.1815, 0.7679, 0.1652], ["Nb", 0.2317, 0.2872, 0.8341], ["Nb", 0.8963, 0.5722, 0.3129], ["N", 0.2792, 0.3091, 0.6361], ["Nb", 0.5715, 0.2349, 0.1482], ["O", 0.8467, 0.6903, 0.4149], ["O", 0.2726, 0.1967, 0.987], ["Nb", 0.8543, 0.1354, 0.5112], ["O", 0.9684, 0.7105, 0.7511], ["N", 0.7169, 0.9355, 0.3058], ["N", 0.2824, 0.5072, 0.2265], ["N", 0.7799, 0.9814, 0.0484], ["N", 0.8739, 0.92, 0.8081], ["Nb", 0.4453, 0.9343, 0.7622], ["Hf", 0.7227, 0.5061, 0.0516], ["O", 0.058, 0.5805, 0.9649], ["O", 0.8207, 0.5959, 0.1707], ["Hf", 0.0678, 0.8587, 0.0788], ["O", 0.0112, 0.1871, 0.5611], ["Nb", 0.4605, 0.336, 0.5926], ["Hf", 0.4787, 0.6083, 0.3993], ["O", 0.7762, 0.7616, 0.6296], ["Hf", 0.1195, 0.1748, 0.0918], ["Hf", 0.2004, 0.6298, 0.8704], ["Hf", 0.5301, 0.8695, 0.2446], ["O", 0.5997, 0.7449, 0.364], ["O", 0.5321, 0.5467, 0.2342], ["N", 0.2236, 0.0821, 0.4693], ["O", 0.1541, 0.8037, 0.9045], ["Hf", 0.5103, 0.463, 0.8551], ["O", 0.4653, 0.2671, 0.2696], ["N", 0.0953, 0.9258, 0.6733], ["Nb", 0.9929, 0.4333, 0.915], ["N", 0.0995, 0.0175, 0.9913], ["N", 0.7588, 0.1596, 0.8511], ["O", 0.6806, 0.1029, 0.4859], ["O", 0.45, 0.9804, 0.3971], ["Hf", 0.3839, 0.0539, 0.0448], ["O", 0.8604, 0.4147, 0.3422], ["O", 0.9431, 0.156, 0.1308], ["O", 0.7913, 0.2535, 0.6127], ["O", 0.6891, 0.3687, 0.1588], ["O", 0.2116, 0.6477, 0.6929], ["O", 0.5354, 0.0708, 0.7007], ["O", 0.5512, 0.6491, 0.556], ["Nb", 0.4171, 0.5223, 0.1195], ["O", 0.3, 0.5823, 0.4666], ["O", 0.6266, 0.7844, 0.1245], ["O", 0.3491, 0.5786, 0.9566], ["O", 0.8801, 0.1624, 0.3524], ["O", 0.4667, 0.3831, 0.0611]]}, "run_times": ["r²SCAN and HSE06 on the channel's crystal in our DFT code (8 atoms): 279 s on 16 vCPUs (AMD EPYC).", "melt, quench and vibrations of the glass with PET-MAD, 6 runs (102 atoms): 808 to 2,005 s each on 4 vCPUs (AMD EPYC, Intel Xeon).", "r²SCAN relaxation of the glass in our DFT code, 6 runs (102 atoms): 357 to 1,742 s each on 16 vCPUs (Intel Xeon).", "levels of the glass in our DFT code, once with HSE06 and twice with dielectric-dependent PBE0, 6 runs (102 atoms): 383 to 773 s each on 16 vCPUs (Intel Xeon).", "melt and quench of the insulator on the channel with PET-MAD, 10 runs (238 atoms): 601 to 1,536 s each on 16 vCPUs (AMD EPYC, Intel Xeon).", "r²SCAN relaxation of the stack in our DFT code, 10 runs (238 atoms): 359 to 952 s each on 16 vCPUs (Intel Xeon)."]}